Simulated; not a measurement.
{"formula": "Cu2U3S7", "space_group": "P6_3", "property": "electric field gradients and quadrupole couplings", "method": {"name": "r²SCAN", "program": "dft", "known_error": "In our tests on 74 crystals, none a known magnet or with a U, 83 quadrupole couplings lay typically 10% from the measured ones, but small ones can be far off, and in four salts with nearly degenerate d orbitals Fe's Mössbauer splittings were mostly 1.6 to 3 times too large."}, "notes": ["The gradients are for atoms at rest. Vzz is the tensor's principal value of largest size. A coupling is the size of eQVzz/h, for the isotope's tabulated quadrupole moment Q (Stone, IAEA, INDC(NDS)-0833, 2021). A site's number counts its element's sites in the structure's order.", "Spin–orbit coupling is left out, which can move the gradients at and beside U. In our tests it moved some heavy elements' by next to nothing, and Bi's in Bi₂Se₃ by over half.", "The gradients are those of the magnetic state, whose order, uneven filling of the orbitals or slight distortion can give a site a gradient or an asymmetry that the structure's symmetry forbids. Where it makes a site's atoms differ, the largest is given. An NQR line leaves out the hyperfine field of that order, which would split it.", "The remaining notes are on the crystal's structure and ground state.", "A partly filled 5f shell has several states in r²SCAN, and a calculation can end in one that is up to 0.1 eV per atom above the lowest, with another gap and another ranking of the magnetic orders.", "The ground state's moments on uranium are the spins alone, without the orbital moments that spin–orbit coupling brings. The real moments on uranium, and their order, may be quite different, or they may vanish.", "r²SCAN puts the filled 5f levels of uranium too high and the empty ones too low, so the real gap may be much wider than r²SCAN's.", "r²SCAN can choose the wrong magnetic order, or give one to a crystal that really has none."], "values": {"sites": {"Cu1": {"Vzz_1e21_V_per_m2": 7.68, "asymmetry": 0.0, "Vzz_axis": "along c", "isotope": "63Cu", "quadrupole_coupling_size_MHz": 40.8, "highest_NQR_line_MHz": 20.4}, "Cu2": {"Vzz_1e21_V_per_m2": -1.55, "asymmetry": 0.0, "Vzz_axis": "along c (towards a neighbouring S)", "isotope": "63Cu", "quadrupole_coupling_size_MHz": 8.26, "highest_NQR_line_MHz": 4.13}, "U": {"Vzz_1e21_V_per_m2": null}, "S1": {"Vzz_1e21_V_per_m2": 1.85, "asymmetry": 0.0, "isotope": "33S", "quadrupole_coupling_size_MHz": 3.11, "highest_NQR_line_MHz": 1.55}, "S2": {"Vzz_1e21_V_per_m2": 2.85, "asymmetry": 0.23, "isotope": "33S", "quadrupole_coupling_size_MHz": 4.77, "highest_NQR_line_MHz": 2.41}, "S3": {"Vzz_1e21_V_per_m2": 2.01, "asymmetry": 0.75, "isotope": "33S", "quadrupole_coupling_size_MHz": 3.37, "highest_NQR_line_MHz": 1.84}}}, "structure": {"cell": {"a": 9.772, "c": 5.745}, "sites": [["Cu", "2a", 0, 0, 0], ["Cu", "2b", "1/3", "2/3", 0.1509], ["U", "6c", 0.1506, 0.3803, 0.5374], ["S", "2b", "1/3", "2/3", 0.7573], ["S", "6c", 0.0852, 0.5695, 0.2888], ["S", "6c", 0.1067, 0.258, 0.0164]], "relaxed_in": "r²SCAN", "starting_structure": "a calculated one from the Materials Project"}, "ground_state": {"method": "r²SCAN", "program": "dft", "energy_above_hull_meV_per_atom": 0, "magnetic_order": "ferromagnetic"}, "notes_on_the_results": {"notes": ["In 10²¹ V/m², Vzz comes out as +16.7 (asymmetry 0.34) at U. That isn't given as a value, since the f shell may be partly filled, and this calculation can't be relied on for which of its orbitals are filled.", "By Löwdin's projections, Cu1's d orbitals hold 9.70 electrons, and dxy + dx²−y² − (dxz + dyz)/2 − dz² is −0.14, with z along the axis of Vzz; Cu2's d orbitals hold 9.68 electrons, and dxy + dx²−y² − (dxz + dyz)/2 − dz² is −0.05, with z along the axis of Vzz. These counts move charge from anions to cations, so they compare only between sites with like neighbours, and to about 0.03 electron. A positive imbalance makes Vzz more positive, but uneven p orbitals, which aren't counted, often outweigh it."]}, "run_times": {"this_property": ["r²SCAN single point with electric field gradients (24 atoms, 128 k-points, spin-polarised): 4.3 min on 16 vCPUs (AMD EPYC).", "r²SCAN single point (24 atoms, 128 k-points, spin-polarised): 4.1 min on 16 vCPUs (AMD EPYC).", "Together these used 2.3 vCPU-hours."]}}